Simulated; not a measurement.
{"property": "cleavage", "host": "NiGe", "host_structure": "MnP-type", "plane": "(0 0 1)", "series": ["The cleavage of MnP-type NiGe", "The cleavage of MnP-type crystals on (0 0 1)"], "definition": "The work of separation is the energy to part the crystal at a cut, per unit area, and so is the sum of the two new faces' energies. The rigid one moves the two sides apart with no atom relaxed, and the traction is its slope with the opening. The cut is the one with the lowest relaxed work that was found in the plane's own cell, and the lowest work also counts any wider cell that was searched. Griffith's toughness is the stress intensity at which a sharp mode-I crack on this plane releases the lowest work, by anisotropic elasticity in plane strain. It is given as a range over the directions of the crack's front. It leaves out lattice trapping and plastic flow, so a ductile metal's real toughness is far higher. The z axis is the plane's normal, so a slab's upper face is (0 0 1).", "method": "r²SCAN in VASP 6.6.1 (a patched build), on 24 atoms that are 17.4 Å thick, in a cell of 3.45 × 5.31 Å, with about 12.5 Å of vacuum once they're apart. The learned potential PET-MAD ranked 7 cuts of the plane's own cell, and searched the lowest for other forms, in 130 relaxations from shakes and bursts of heat. It searched 3 doubled cells likewise, for reconstructions and stepped cuts, in 1056 more. r²SCAN then relaxed the starts that are listed, and every value and structure here is DFT's. No atom was added or removed, and a reconstruction of a longer period would be missed. Proposed forms in which a layer peels off were left out, since in a metastable crystal they begin another phase. So were clean faces on which the search's heat or hard shakes had put an atom on another element's site, or sunk one metal below another, which takes diffusion. The slab's middle, with 6 of its atoms, was held as in the crystal. The rest was relaxed on 32 k-points, and the energy is on 72 k-points, with Methfessel–Paxton smearing of 0.2 eV and, where its faces differ, a dipole correction. A relaxation had that only if the slab has a gap and its two vacuum levels differ by over 1 eV. The closed cell has the same points in the plane, and its cut was opened by lengthening its third vector, with fewer points along that as it opens, which can move the curve's tail by up to 3% of the work. All values are from plane waves to 600 eV and the PAW datasets Ni_sv_GW and Ge_d_GW. Stresses were corrected for the basis's Pulay stress. Moments, parallel on each face, were tried on any d elements among the atoms that lose bonds. A magnetic state is given if it's over 4 meV lower, so where moments are just setting in, a traction can be too high by a few per cent of the peak. PBEsol, RPBE and r²SCAN+rVV10 repeated the key energies, and the traction at r²SCAN's peak, as single points on its structures, strained to their own lattices, but for r²SCAN+rVV10, which is on r²SCAN's. The other functionals had the starting moments of r²SCAN's magnetic states, and tried no others. Bader's charges are from critic2. Neighbours are listed out to 2.84 Å, or to 1.22 times the nearest one's distance if that is more, and gaps are those on the k-mesh. There is no spin–orbit coupling, zero-point motion or temperature.", "known_errors": "The main method missed its check against published measurements, most of them taken from abstracts or at second hand: Griffith's toughness was off by 64% (1.3 MPa√m) at the median of 12 measured planes of metallic crystals, and too low in 9, as plastic flow adds to the real one, and the order was right in 60% of the pairs whose measurements differ by over 30%. The plane of lowest toughness was one that is seen to cleave most readily in 36 of 47 crystals. In a sample of planes, a finer k-mesh or a thicker slab moved the work by under 1%, but by 3% where a face reconstructs deeply. Single points in a second code, our DFT code, on the same structures gave most works within 2%, and all within about 4%. With dispersion a slab still attracts its images: twice the vacuum raised such functionals' works by up to 0.013 J/m², which is 3% of a layered crystal's. A harder search of the wider cells was then added wherever a wider form competes, except in metallic elements, but such a plane may have a still lower one. The traction is that of the cut of the lowest rigid work, and on the learned potential another cut's peak is over 10% lower in 4% of planes.", "rigid_work_of_separation_J_per_m2": {"r2SCAN": 3.38, "PBEsol": 3.53, "RPBE": 2.55, "r2SCAN+rVV10": 3.95}, "relaxed_work_of_separation_J_per_m2": {"r2SCAN": 3.15, "PBEsol": 3.34, "RPBE": 2.37, "r2SCAN+rVV10": 3.71}, "relaxed_work_of_separation_in_a_wider_cell_J_per_m2": {"r2SCAN": 2.95, "PBEsol": 3.2, "RPBE": 2.2, "r2SCAN+rVV10": 3.53}, "agreement_on_the_lowest_work": "The methods span 1.33 J/m², or 45% of their mean size.", "peak_traction_GPa": {"r2SCAN": 22.9, "PBEsol": 22.7, "RPBE": 18.4, "r2SCAN+rVV10": 24.4}, "agreement_on_the_traction": "The methods span 6 GPa, or 27% of their mean size.", "opening_at_the_peak_r2SCAN_ang": 0.6, "Griffith_toughness_r2SCAN_MPa_sqrt_m": [0.72, 0.78], "stiffness_along_the_normal_r2SCAN_GPa": 199, "cut": {"bonds_broken_in_the_cell": "2 Ni–Ge of 2.32 Å, 2 Ni–Ge of 2.49 Å, 2 Ni–Ni of 2.82 Å", "outermost_atoms": "1 Ge on both faces", "gap_between_its_atomic_planes_ang": 1.0, "bonds_broken_per_nm2": 32.7, "rigid_work_per_broken_bond_r2SCAN_eV": 0.65}, "perfect_crystal_r2SCAN": {"space_group": "Pnma (62)", "conventional_cell_to_which_the_indices_refer": {"a_ang": 5.311, "b_ang": 3.453, "c_ang": 5.795}, "atoms": [{"element": "Ge", "neighbours_ang": "1 Ni at 2.324, 2 Ni at 2.389, 2 Ni at 2.444, 1 Ni at 2.486", "bader_charge_e": 0.18}, {"element": "Ni", "neighbours_ang": "1 Ge at 2.324, 2 Ge at 2.389, 2 Ge at 2.444, 1 Ge at 2.486, 2 Ni at 2.739, 2 Ni at 2.817", "bader_charge_e": -0.18}]}, "rigid_opening_r2SCAN": {"columns": ["opening_ang", "energy_J_per_m2", "traction_GPa"], "rows": ["0 | 0.0 | -0.03", "0.15 | 0.11 | 13.1", "0.3 | 0.365 | 19.9", "0.45 | 0.689 | 22.3", "0.6 | 1.032 | 22.9", "0.8 | 1.473 | 21.1", "1.05 | 1.957 | 17.4", "1.4 | 2.477 | 12.4", "1.9 | 2.94 | 6.39", "2.6 | 3.198 | 2.53", "3.6 | 3.331 | 0.64", "apart | 3.382 | –"]}, "starts_on_the_coarser_mesh_r2SCAN": [{"start": "the rigid cut", "work_J_per_m2": 3.15, "ended": "as the one given"}, {"start": "the rigid cut", "cut": {"bonds_broken_in_the_cell": "2 Ni–Ge of 2.32 Å, 4 Ni–Ge of 2.44 Å, 4 Ni–Ge of 2.49 Å, 2 Ni–Ni of 2.74 Å", "outermost_atoms": "1 Ge on both faces", "shape": "the sides interlock by 1.90 Å"}, "work_J_per_m2": 3.34}, {"start": "the rigid cut", "cut": {"bonds_broken_in_the_cell": "1 Ni–Ge of 2.32 Å, 2 Ni–Ge of 2.39 Å, 2 Ni–Ge of 2.44 Å, 3 Ni–Ge of 2.49 Å, 2 Ni–Ni of 2.74 Å", "outermost_atoms": "1 Ge on the upper face and 1 Ni on the lower", "shape": "the sides interlock by 0.61 Å"}, "work_J_per_m2": 3.93}, {"start": "a shake of the best", "work_J_per_m2": 3.15}, {"start": "the potential's lowest", "cells": 2, "work_J_per_m2": 2.95, "ended": "as the one given"}, {"start": "the potential's lowest", "cells": 2, "work_J_per_m2": 3.12}], "relaxed_slab_r2SCAN": {"work_function_eV": 4.61, "outermost_atoms_of_either_face": [{"element": "Ge", "depth_ang": 0.0, "moved_outwards_ang": -0.04, "moved_sideways_ang": 0.01, "neighbours_ang": "2 Ni at 2.365, 2 Ni at 2.404", "bader_charge_e": 0.17}, {"element": "Ni", "depth_ang": 0.72, "moved_outwards_ang": -0.14, "moved_sideways_ang": 0.11, "neighbours_ang": "2 Ge at 2.335, 1 Ge at 2.353, 2 Ge at 2.404, 1 Ni at 2.587, 1 Ni at 2.830", "bader_charge_e": -0.18}, {"element": "Ni", "depth_ang": 1.25, "moved_outwards_ang": 0.0, "moved_sideways_ang": 0.01, "neighbours_ang": "1 Ge at 2.312, 2 Ge at 2.365, 2 Ge at 2.402, 1 Ni at 2.587, 2 Ni at 2.819, 1 Ni at 2.830", "bader_charge_e": -0.18}, {"element": "Ge", "depth_ang": 1.75, "moved_outwards_ang": 0.11, "moved_sideways_ang": 0.03, "neighbours_ang": "2 Ni at 2.335, 1 Ni at 2.369, 2 Ni at 2.402, 1 Ni at 2.599", "bader_charge_e": 0.13}], "structure": {"cell_ang": [[3.453, 0.0, 0.0], [0.0, 5.311, 0.0], [0.0, 0.0, 28.9]], "atoms_ang": ["Ge -2.590 1.653 6.286", "Ni -0.863 0.143 7.005", "Ni -0.863 2.674 7.538", "Ge -2.590 4.268 8.038", "Ge -0.863 1.044 9.178", "Ni -2.590 2.648 9.766", "Ni -2.590 5.285 10.430", "Ge -0.863 3.676 11.032", "Ge -2.590 1.648 12.040", "Ni -0.863 0.028 12.658", "Ni -0.863 2.684 13.329", "Ge -2.590 4.301 13.942", "Ge -0.863 1.010 14.942", "Ni -2.590 2.627 15.555", "Ni -2.590 5.282 16.227", "Ge -0.863 3.663 16.844", "Ge -2.590 1.634 17.852", "Ni -0.863 0.026 18.454", "Ni -0.863 2.663 19.118", "Ge -2.590 4.267 19.706", "Ge -0.863 1.042 20.846", "Ni -2.590 2.637 21.346", "Ni -2.590 5.168 21.879", "Ge -0.863 3.658 22.598"]}}, "slab_in_the_wider_cell_r2SCAN": {"cell": "5.31 × 6.91 Å", "sort": "a reconstruction of the same cut", "work_function_eV": 4.53, "outermost_atoms_of_either_face": [{"element": "Ge", "depth_ang": 0.0, "neighbours_ang": "4 Ni at 2.379, 1 Ge at 2.780", "bader_charge_e": 0.16}, {"element": "Ge", "depth_ang": 0.1, "neighbours_ang": "2 Ni at 2.370, 2 Ni at 2.441, 1 Ge at 2.652", "bader_charge_e": 0.12}, {"element": "Ni", "depth_ang": 0.81, "neighbours_ang": "1 Ge at 2.289, 1 Ge at 2.350, 2 Ge at 2.375, 1 Ge at 2.452, 1 Ni at 2.589", "bader_charge_e": -0.18}, {"element": "Ni", "depth_ang": 1.22, "neighbours_ang": "2 Ge at 2.353, 1 Ge at 2.379, 1 Ge at 2.440, 1 Ge at 2.455, 1 Ni at 2.589, 1 Ni at 2.732", "bader_charge_e": -0.13}, {"element": "Ge", "depth_ang": 1.71, "neighbours_ang": "2 Ni at 2.289, 1 Ni at 2.311, 2 Ni at 2.455, 1 Ge at 2.652, 1 Ni at 2.819", "bader_charge_e": 0.06}], "structure": {"cell_ang": [[0.0, 5.311, 0.0], [-6.907, 0.0, 0.0], [0.0, 0.0, 28.9]], "atoms_ang": ["Ge -2.581 1.835 6.307", "Ni -1.101 0.126 7.022", "Ni -0.566 2.626 7.432", "Ge -2.582 3.940 7.920", "Ge -0.847 1.064 9.163", "Ni -2.584 2.613 9.813", "Ni -2.584 5.289 10.395", "Ge -0.858 3.684 11.029", "Ge -2.590 1.622 12.056", "Ni -0.865 0.028 12.658", "Ni -0.865 2.683 13.329", "Ge -2.591 4.300 13.942", "Ge -0.865 1.009 14.942", "Ni -2.591 2.626 15.555", "Ni -2.591 5.281 16.227", "Ge -0.866 3.687 16.828", "Ge -2.597 1.625 17.856", "Ni -0.871 0.020 18.489", "Ni -0.871 2.696 19.072", "Ge -2.608 4.245 19.722", "Ge -0.874 1.369 20.964", "Ni -2.890 2.683 21.452", "Ni -2.355 5.183 21.862", "Ge -0.875 3.474 22.577", "Ge 0.872 1.177 6.210", "Ni 2.846 0.128 7.023", "Ni 2.309 2.626 7.434", "Ge 0.871 4.394 8.039", "Ge 2.585 1.064 9.164", "Ni 0.869 2.649 9.756", "Ni 0.867 5.279 10.409", "Ge 2.593 3.685 11.029", "Ge 0.864 1.648 12.027", "Ni 2.589 0.028 12.658", "Ni 2.589 2.683 13.329", "Ge 0.862 4.300 13.942", "Ge 2.589 1.009 14.942", "Ni 0.862 2.626 15.555", "Ni 0.862 5.281 16.227", "Ge 2.587 3.661 16.858", "Ge 0.858 1.624 17.855", "Ni 2.583 0.030 18.475", "Ni 2.582 2.660 19.128", "Ge 0.866 4.245 19.720", "Ge 2.579 0.915 20.845", "Ni 1.142 2.683 21.450", "Ni 0.605 5.181 21.861", "Ge 2.579 4.132 22.674"]}}, "run_times": ["r²SCAN relaxation of the crystal, in VASP (8 atoms): 1,805 s on 32 vCPUs (AMD EPYC).", "a search of cuts and their faces on the learned potential PET-MAD (24 atoms): 346 s on 16 vCPUs (Intel Xeon).", "r²SCAN relaxation of a slab, in VASP, 9 runs (24 to 48 atoms): 3,218 to 13,197 s each on 32 vCPUs (AMD EPYC, Intel Xeon).", "r²SCAN trial of moments, in VASP, 2 runs (24 to 48 atoms): 1,366 to 8,164 s each on 32 vCPUs (AMD EPYC).", "r²SCAN relaxation of a slab, from a shake, in VASP (24 atoms): 3,643 s on 32 vCPUs (AMD EPYC).", "r²SCAN single point of a slab, in VASP, 7 runs (24 to 48 atoms): 735 to 6,451 s each on 32 vCPUs (AMD EPYC).", "r²SCAN single point of the closed cell, in VASP (24 atoms): 1,334 s on 32 vCPUs (AMD EPYC).", "r²SCAN single point of a partly opened cut, in VASP, 10 runs (24 atoms): 844 to 1,663 s each on 32 vCPUs (AMD EPYC, Intel Xeon).", "PBEsol relaxation of the crystal, in VASP (8 atoms): 539 s on 32 vCPUs (AMD EPYC).", "PBEsol single point of the closed cell, in VASP (24 atoms): 433 s on 32 vCPUs (Intel Xeon).", "PBEsol single point of a slab, in VASP, 4 runs (24 to 48 atoms): 684 to 6,744 s each on 32 vCPUs (AMD EPYC, Intel Xeon).", "PBEsol single point of a partly opened cut, in VASP (24 atoms): 1,245 s on 32 vCPUs (AMD EPYC).", "RPBE relaxation of the crystal, in VASP (8 atoms): 363 s on 32 vCPUs (AMD EPYC).", "RPBE single point of the closed cell, in VASP (24 atoms): 803 s on 32 vCPUs (AMD EPYC).", "RPBE single point of a slab, in VASP, 4 runs (24 to 48 atoms): 930 to 10,523 s each on 32 vCPUs (AMD EPYC).", "RPBE single point of a partly opened cut, in VASP (24 atoms): 878 s on 32 vCPUs (AMD EPYC).", "r²SCAN+rVV10 single point of the closed cell, in VASP (24 atoms): 1,097 s on 32 vCPUs (AMD EPYC).", "r²SCAN+rVV10 single point of a slab, in VASP, 4 runs (24 to 48 atoms): 1,021 to 10,514 s each on 32 vCPUs (AMD EPYC, Intel Xeon).", "r²SCAN+rVV10 single point of a partly opened cut, in VASP (24 atoms): 1,902 s on 32 vCPUs (AMD EPYC).", "a search of faces in a wider cell on the learned potential PET-MAD, 6 runs (48 atoms): 509 to 1,681 s each on 16 vCPUs (AMD EPYC).", "r²SCAN phonons and stiffness of the unstrained crystal, in VASP (32 atoms): 21,262 s on 32 vCPUs (Intel Xeon)."]}